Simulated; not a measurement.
{"formula": "Pd14AgSb", "space_group": "P4/mmm", "property": "orbital make-up of the electronic states", "method": {"name": "r²SCAN, with Löwdin's projections of the states", "program": "our DFT code", "known_error": "In our tests on 61 crystals, our DFT code and VASP agreed within 0.05 eV on a centre and 1 point on a share nine times in ten, but another choice of orbitals often changes a share by 10 to 60% of itself, and typically moves a centre by 0.1 eV, or by 0.3 for an early metal's d and 0.7 for a metal's p."}, "notes": ["Our DFT code projects the states on free atoms' orbitals, made orthogonal by Löwdin's method, and our own script averages over energy, so counts and shares are approximate.", "A shell's centre is the mean energy of the middle 80% of its filled states, over all its element's atoms, and its marks are the means around their 10% and 90% points. Its count includes its share of the bonds, so a formally empty shell has one too.", "Energies are from the Fermi level, and states are counted down to −12 eV, or −17 for Sb 5s and Sb 5p. A shell may have gaps between its marks, so its centre is a mean and needn't be a level. Weight in a distant band can pull a mark far out, and the centre too.", "Densities of states are of both spins, and are converged to about 5%, except beside narrow peaks and in dips. Those at the Fermi level are averaged over about 0.1 eV, so beside a steep edge they take in its tail.", "The rest of the states lies in shells that aren't named, such as most elements' outer s, or in no orbital, as between the atoms. Most metals' empty p shells aren't projected on, so their neighbours' counts and shares take in part of that weight.", "These states are calculated without spin–orbit coupling, which would split Sb 5p."], "structure": {"cell": {"a": 5.595, "c": 7.831}, "sites": [["Pd", "1a", 0, 0, 0], ["Pd", "1c", 0.5, 0.5, 0], ["Pd", "2e", 0, 0.5, 0.5], ["Pd", "2f", 0, 0.5, 0], ["Pd", "8r", 0.251, 0.251, 0.2486], ["Ag", "1b", 0, 0, 0.5], ["Sb", "1d", 0.5, 0.5, 0.5]], "relaxed_in": "r²SCAN", "starting_structure": "a calculated one from the Alexandria database"}, "values": {"filled_shells": {"Pd 4d": {"electrons_per_atom": 9.3, "centre_eV": -2.45, "lower_mark_eV": -4.5, "upper_mark_eV": -0.5}, "Ag 4d": {"electrons_per_atom": 9.8, "centre_eV": -4.23, "lower_mark_eV": -5.3, "upper_mark_eV": -1.9}, "Sb 5s": {"electrons_per_atom": 1.5, "centre_eV": -10.33, "lower_mark_eV": -11.2, "upper_mark_eV": -2.7}, "Sb 5p": {"electrons_per_atom": 3.0, "centre_eV": -4.91, "lower_mark_eV": -6.2, "upper_mark_eV": -1.6}}, "states_at_the_fermi_level_per_eV_per_atom": 1.17, "mean_states_per_eV_per_atom_in_ranges_from_the_fermi_level": {"−1.5 to 0 eV": 1.76, "−0.3 to 0 eV": 1.68, "0 to 0.3 eV": 0.76, "0 to 1.5 eV": 0.39}, "shares_at_the_fermi_level_percent": {"Pd 4d": 92, "Sb 5p": 2, "the rest": 6}, "states_at_the_fermi_level_per_eV_per_atom_of_its_element": {"Pd 4d": 1.23, "Ag 4d": 0.081, "Sb 5s": 0.086, "Sb 5p": 0.29}}, "ground_state": {"method": "r²SCAN", "program": "our DFT code", "energy_above_hull_meV_per_atom": 4, "magnetic_order": "none"}, "notes_on_the_results": {"notes": ["Within 1.5 eV of the Fermi level the density of states, per eV and atom and averaged over about 0.1 eV, is highest (2.11) at −1.40 eV. Within 1.5 eV of the Fermi level it is lowest (0.23) at the upper end of that range."]}, "run_times": {"this_property": ["Our DFT code, r²SCAN single point with density of states (16 atoms, 245 k-points, 1,296-point k-mesh for the density of states): 61 s on 16 vCPUs (Intel Xeon)."]}}